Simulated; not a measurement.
{"what": "the Zn 2p XPS line, atom by atom", "series": ["the Zn 2p line in this stack, by the atom's bonds and depth, with typical atoms of the commonest and the most unlike bondings", "the core lines of amorphous HfO₂ on amorphous InGa₃Zn₂O₈ and of stacks made from the same glass, by the channel's share of In among In and Ga"], "stack": "amorphous HfO₂ on amorphous InGa₃Zn₂O₈", "model": "The clean cell has 260 atoms and is 11.0 × 11.0 Å in the plane. It repeats 14 Å of amorphous InGa₃Zn₂O₈ and 12 Å of amorphous HfO₂, with no vacuum. The periodic stack has 14 Å of amorphous InGa₃Zn₂O₈ and 12 Å of amorphous HfO₂, with two abrupt interfaces and no hydrogen. Both glasses were melted and quenched together, with walls to keep their cations from mixing, on the learned potential NEP89, and then annealed on the learned potential PET-MAD, while a restraint kept the layers from polarising along the normal. This one was chosen from 8 that r²SCAN relaxed, by their energies, gaps, built-in fields and odd coordinations. It was quenched as InGaZnO₄, and Ga then replaced half of the In, evenly in depth and on the sites with fewer neighbours. r²SCAN aged it by keeping whichever of 601 local disturbances lowered it, and relaxed its atoms and its period at a fixed area. The glass rearranged on that replacement, with atoms moving by up to 2.3 Å, so a site may have other neighbours than in the InGaZnO₄ stack. It is one model of many possible local structures.", "method": "XPS binding energies by ΔSCF in VASP 6.6.1, with plane waves to 420 eV and PAW potentials, in the screened hybrid HSE06, the meta-GGA r²SCAN and the GGA PBEsol, each self-consistent. A binding energy is the total energy with one core electron taken from one atom, less the ground state's, with the atoms held. The valence electrons relax about the hole. The hole is spherical and has no spin, and the other core electrons are frozen, so there are no multiplets, spin–orbit splittings, satellites or widths. The structures were relaxed beforehand in our DFT code's HSE06. The runs have the one k-point (¼, ¼, ¼). The electron leaves the cell, and the hole's periodic images are removed by this study's own solution of Komsa and Pasquarello's model, with the layers' calculated optical permittivities. That leaves a lone hole at its nearest interface, with the thick layer on each side going on for ever, and with any layer of under 8.5 Å between them as it is. No layer has free carriers. The PAW files are Ga_d, Hf_sv_GW, In_d, O and Zn. VASP's warning from BRMIX comes once, as a charged cell's run starts from neutral atoms' densities, and is harmless there. Where mixing didn't settle, a run went on by direct minimisation, and any error from FEXCP is that first try's.", "known_errors": "Against measurements, this study's HSE06 values (r²SCAN's at metals) were off on average by 0.32 eV (28.4%) in 55 shifts of atoms at interfaces or defects (with the right sign in 50 of the 51 of 0.3 eV or more), 0.33 eV (12.1%) in 16 shifts between layers (with the right sign in 16 of the 16 of 0.3 eV or more) and 0.42 eV (42% of a typical shift of 1 eV) in 38 lines counted from another element's or from a metal's Fermi level. Our marks are 25% with nine right signs in ten for each of the first two groups, and 0.5 eV for the third. By those, the first misses. Without GeO₂'s values, whose miss led us to change Ge's PAW file, the first group was 0.29 eV (26.6%) off, and the first misses. 49 more measured values have no calculated one. A measured peak's assignment to a bonding is itself often inferred, and some were measured on another shell, as Ga's and Ge's 3d. As a test of the frozen core, HSE06's shifts between gas molecules were set against all-electron ΔSCF in PySCF: Zn 2p was, on average over 2 shifts, 0.07 eV (5%) too small. In r²SCAN, a cell of twice the area moved six shifts in three clean stacks by up to 0.04 eV (4% of a shift of 1 eV), and a 4 × 4 mesh of k-points by up to 0.01. A shift between two layers includes this model's interface dipole. Its error can only be judged from the band offsets, which have the functional's own error too.", "conventions": "A shift is positive where the binding energy is higher, and counts from a layer's mean line in the clean stack: Zn 2p from that of the amorphous InGa₃Zn₂O₈. A mean line is that of the layer's regular inner atoms, with their mean initial state and the mean screening of up to three of them. A shift's initial-state part is that of the core's Kohn–Sham level in the ground state, and its final-state part is the rest, which comes from how the hole is screened. Where both layers have an element, each atom's shift counts from the layer in which it lies. No shift between the two layers is given, since this model's interface dipole is probably far from a real stack's. Each binding energy is calculated as a difference from the same line in a gas, and put on an absolute scale by the measured Zn 2p₃/₂ at 1029.1 eV in Zn (as given in J. Chem. Phys., 68, 696, 1978). A shift uses no measured value. The valence edge of amorphous InGa₃Zn₂O₈ is its bulk's, at the layer's middle in the clean stack, in each functional's own bands, and a crystal's includes spin–orbit coupling. Its distance from this cell's last filled level is our DFT code's, with r²SCAN's for PBEsol. A measurement from the Fermi level is higher by that level's height over the edge. An IAO charge is an atom's charge in our DFT code's intrinsic atomic orbitals, in HSE06, without the hole. Atoms keep their numbers in the clean stack. A depth counts from the plane that divides two layers, which an interface's own atoms can lie on either side of. Interface 1 is amorphous InGa₃Zn₂O₈ under amorphous HfO₂. Interface 2 is amorphous InGa₃Zn₂O₈ over amorphous HfO₂.", "mean_lines": [{"line": "Zn 2p", "layer": "amorphous InGa₃Zn₂O₈", "inner_atoms": 8, "of_which_a_hole_counts_in_the_mean": 3, "shift_eV": "the zero", "Zn 2p₃/₂ binding energy from the valence edge of amorphous InGa₃Zn₂O₈, eV": {"HSE06": 1019.11, "r²SCAN": 1019.8, "PBEsol": 1019.91}, "standard_deviation_of_their_initial_state_shifts_in_PBEsol_eV": 0.27, "slope_of_the_layer's_initial_state_shifts_along_z_in_PBEsol_eV_per_nm": 0.4, "part of the line that is screening by the other layers, in the continuum model, eV": -0.01}], "atoms_with_a_hole": [{"atom": "Zn47", "place": "6.2 Å into the amorphous InGa₃Zn₂O₈ from interface 1", "bonds_angstrom": {"O68": 1.89, "O105": 1.934, "O211": 1.969, "O122": 2.115}, "iao_charge": 1.54, "Zn 2p shift, eV": {"HSE06": 0.33, "r²SCAN": 0.31, "PBEsol": 0.29}, "parts_of_PBEsol's_shift_eV": {"initial_state": 0.31, "final_state": -0.02}}, {"atom": "Zn57", "place": "0.9 Å into the amorphous HfO₂ from interface 1", "bonds_angstrom": {"O85": 1.926, "O73": 1.937, "O237": 2.01, "O193": 2.205}, "iao_charge": 1.52, "Zn 2p shift, eV": {"HSE06": -0.24, "r²SCAN": -0.22, "PBEsol": -0.19}, "parts_of_PBEsol's_shift_eV": {"initial_state": -0.23, "final_state": 0.04}}, {"atom": "Zn46", "place": "1.0 Å into the amorphous InGa₃Zn₂O₈ from interface 2", "bonds_angstrom": {"O238": 1.988, "O96": 1.99, "O81": 2.013, "O99": 2.02}, "iao_charge": 1.48, "Zn 2p shift, eV": {"HSE06": 0.08, "r²SCAN": 0.09, "PBEsol": 0.08}, "parts_of_PBEsol's_shift_eV": {"initial_state": 0.24, "final_state": -0.16}}, {"atom": "Zn43", "place": "2.7 Å into the amorphous InGa₃Zn₂O₈ from interface 2", "bonds_angstrom": {"O81": 1.964, "O228": 2.042, "O69": 2.049, "O133": 2.122, "O181": 2.199}, "iao_charge": 1.54, "Zn 2p shift, eV": {"HSE06": -0.14, "r²SCAN": -0.12, "PBEsol": -0.15}, "parts_of_PBEsol's_shift_eV": {"initial_state": -0.26, "final_state": 0.11}}, {"atom": "Zn52", "place": "3.6 Å into the amorphous InGa₃Zn₂O₈ from interface 2", "bonds_angstrom": {"O215": 1.884, "O102": 1.922, "O96": 2.0}, "bond_angles_degrees": [97, 107, 129], "iao_charge": 1.5, "Zn 2p shift, eV": {"HSE06": 0.03, "r²SCAN": 0.02, "PBEsol": 0.01}, "parts_of_PBEsol's_shift_eV": {"initial_state": 0.14, "final_state": -0.13}}, {"atom": "Zn45", "place": "6.2 Å into the amorphous InGa₃Zn₂O₈ from interface 2", "bonds_angstrom": {"O245": 1.897, "O188": 1.97, "O215": 1.99, "O101": 2.018}, "iao_charge": 1.53, "Zn 2p shift, eV": {"HSE06": -0.45, "r²SCAN": -0.44, "PBEsol": -0.39}, "parts_of_PBEsol's_shift_eV": {"initial_state": -0.35, "final_state": -0.04}}, {"atom": "Zn56", "place": "6.7 Å into the amorphous InGa₃Zn₂O₈ from interface 2", "bonds_angstrom": {"O253": 1.929, "O118": 1.941, "O116": 2.019, "O83": 2.073}, "iao_charge": 1.54, "Zn 2p shift, eV": {"HSE06": 0.04, "r²SCAN": 0.03, "PBEsol": 0.02}, "parts_of_PBEsol's_shift_eV": {"initial_state": -0.04, "final_state": 0.06}}], "agreement_of_the_functionals_on_those_shifts": {"margin": 0.1, "all methods": {"on_each_atom's_sign": {"agree": 4, "disagree": 0, "too_close_to_tell": 3}, "on_each_pair's_order": {"agree": 17, "disagree": 0, "too_close_to_tell": 4}}, "r²SCAN against HSE06": {"on_each_atom's_sign": {"agree": 4, "disagree": 0, "too_close_to_tell": 3}, "on_each_pair's_order": {"agree": 17, "disagree": 0, "too_close_to_tell": 4}, "mean_difference": 0.00286, "mean_absolute_difference_as_percent_of_the_mean_size": 7.6, "mean_absolute_difference_in_changes_between_atoms_as_percent_of_their_mean_size": 6.3}, "PBEsol against HSE06": {"on_each_atom's_sign": {"agree": 4, "disagree": 0, "too_close_to_tell": 3}, "on_each_pair's_order": {"agree": 17, "disagree": 0, "too_close_to_tell": 4}, "mean_difference": 0.00286, "mean_absolute_difference_as_percent_of_the_mean_size": 15.3, "mean_absolute_difference_in_changes_between_atoms_as_percent_of_their_mean_size": 14.6}}, "PBEsol's initial-state shifts of all the Zn atoms, with no hole": [{"layer": "amorphous InGa₃Zn₂O₈", "bonded_to": "three O", "atoms": 1, "mean_eV": 0.14}, {"layer": "amorphous InGa₃Zn₂O₈", "bonded_to": "four O", "atoms": 15, "mean_eV": -0.05, "range_eV": [-0.61, 0.45]}, {"layer": "amorphous InGa₃Zn₂O₈", "bonded_to": "five O", "atoms": 4, "mean_eV": -0.17, "range_eV": [-0.36, 0.14]}], "median minutes for one hole on 32 CPUs, with each functional starting from the last one's orbitals": {"PBEsol": 7.7, "r²SCAN": 6.5, "HSE06": 74.0}, "run_times": ["single points of the ground state in VASP, in PBEsol, then r²SCAN, then HSE06 (260 atoms): 9,254 s on 32 vCPUs (AMD EPYC).", "single points with a core hole in VASP, in PBEsol, then r²SCAN, then HSE06, 7 runs (260 atoms): 3,817 to 11,007 s each on 32 vCPUs (AMD EPYC, Intel Xeon)."]}